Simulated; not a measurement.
{"formula": "Cs2NaCrF6", "space_group": "R-3m", "property": "electronic permittivity and Born charges", "method": {"name": "HSE06 perturbation theory, with the ions held, on the structure from r²SCAN+U (U = 1 eV on Cr), in its magnetic order", "program": "dft", "known_error": "In our tests of HSE06 on 15 magnetic insulators, beside four in which it gave no value or didn't finish, the electronic permittivity was typically 6% from the measured one, and no crystal's mean error was much over 10%, except in two compounds of Eu, whose values were 20 and 51% too high."}, "notes": ["The indices and the reflectance, at normal incidence, hold well below the gap and above the vibrations, and the polarisability is by Clausius and Mossotti's relation. A single permittivity is a mean over directions, and the single index and the reflectance follow from the mean electronic permittivity. The principal indices are listed lowest first, and the birefringence is their spread.", "Tensors have x along a and y in the plane of a and b, and a Born tensor is that of the atom at its site's listed position, with a row for each direction of the field. An element's sites are numbered in the structure's order.", "The structure's stability wasn't tested in HSE06.", "The remaining notes are on the crystal's structure and ground state.", "In our tests on five chlorides and bromides, the gap in r²SCAN with a U was up to 1.5 eV too narrow. We have tested no fluoride, whose gap may be several eV too narrow.", "r²SCAN+U can choose the wrong magnetic order, or give one to a crystal that really has none."], "caution": "The crystal's structure or ground state is in some doubt; see the notes after the results.", "values": {"electronic_permittivity": 2.25, "refractive_index": 1.5, "principal_refractive_indices": [1.497, 1.502, 1.502], "birefringence": 0.005, "reflectance_below_the_gap": 0.04, "electronic_polarisability_Å3_per_formula_unit": 11.9, "electronic_permittivity_tensor": [[2.26, 0, 0], [0, 2.26, 0], [0, 0, 2.24]], "born_charges_e": [{"site": "Cs1", "mean": 1.34, "tensor": [[1.36, 0, 0], [0, 1.36, 0], [0, 0, 1.3]]}, {"site": "Cs2", "mean": 1.37, "tensor": [[1.4, 0, 0], [0, 1.4, 0], [0, 0, 1.31]]}, {"site": "Na", "mean": 1.15, "tensor": [[1.12, 0, 0], [0, 1.12, 0], [0, 0, 1.22]]}, {"site": "Cr1", "mean": 2.93, "tensor": [[2.92, 0, 0], [0, 2.92, 0], [0, 0, 2.96]]}, {"site": "Cr2", "mean": 2.95, "tensor": [[2.97, 0, 0], [0, 2.97, 0], [0, 0, 2.89]]}, {"site": "F1", "mean": -1.14, "tensor": [[-1.24, 0.18, 0.37], [0.18, -1.03, -0.21], [0.32, -0.18, -1.13]]}, {"site": "F2", "mean": -1.13, "tensor": [[-1.25, 0.2, -0.29], [0.2, -1.02, 0.17], [-0.3, 0.17, -1.12]]}]}, "structure": {"cell": {"a": 6.232, "c": 30.254}, "sites": [["Cs", "6c", 0, 0, 0.1279], ["Cs", "6c", 0, 0, 0.2822], ["Na", "6c", 0, 0, 0.4033], ["Cr", "3a", 0, 0, 0], ["Cr", "3b", 0, 0, 0.5], ["F", "18h", 0.142, 0.858, 0.4617], ["F", "18h", 0.1471, 0.8529, 0.0362]], "relaxed_in": "r²SCAN+U (U = 1 eV on Cr)", "starting_structure": "a measured one from the Crystallography Open Database"}, "ground_state": {"method": "r²SCAN+U", "program": "dft", "energy_above_hull_meV_per_atom": 0, "magnetic_order": "ferromagnetic", "kind_of_order_is_decided_in_this_method": false}, "notes_on_the_results": {"notes": ["The remaining notes are on the crystal's structure and ground state.", "The magnetic order is undecided, since the lowest states are too close to rank with confidence."]}, "run_times": {"this_property": ["HSE06 single point (20 atoms, 16 k-points, spin-polarised): 43 s on 16 vCPUs (Intel Xeon).", "HSE06 DFPT permittivity and Born charges with their ground state (20 atoms, 16 k-points, further k-points of its own for the field's response, spin-polarised): 3.9 min on 32 vCPUs (Intel Xeon).", "Together these used 2.3 vCPU-hours."]}}